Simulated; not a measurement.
{"material": "amorphous SiO₂/largely crystalline HfO₂ with an oxide layer of 50% Ba and 50% Ta", "family": "dipole layers between amorphous silica and largely crystalline hafnia", "design": {"dopant": "Ta", "codopant": "Ba", "share": 50}, "added_cations_1e14_per_cm2": {"Ba": 3.63, "Ta": 3.63}, "method": "Learned potentials made this structure. NEP89 quenched the two films, and PET-MAD relaxed them, and then, with every mass set to 25 u, melted the middle of the stack at 5000 K, held it at 3200 K for 4.5 ps, cooled it to 1400 K in 9 ps and then to 100 K, and relaxed it. r²SCAN at 500 eV (PAW, Γ point, dipole correction) then relaxed it for up to 12 steps, towards 0.12 eV/Å. Atoms tagged 0 stayed where the potentials put them, and those tagged 2 moved as one body. The undoped stacks' and crystalline oxides' values were calculated beforehand in the DFT code, with the same PAW files. A threshold shift is the vacuum step of a blank, which is the same stack with a layer of HfO₂, less this stack's.", "check_against_measurements": "This method missed its check: for six elements, differences between mean shifts were 0.32 V off, where 0.25 was allowed and predicting no change gives 0.44. That supports a large change's direction, and not its size. The other quantities are unchecked. No measured shift was compared for Ba.", "limits": "There is no silicon channel, gate metal or fixed charge, and the layer was put at the interface by hand. The potentials have no explicit long-range electrostatics. PET-MAD's energies favour large dipoles more than r²SCAN's do, so it probably exaggerates differences between layers. The slab's free faces can set its gap. The melt's height is fixed by an assumed volume for each oxide, which the added thickness mostly repeats.", "note": "This is one small glass. Its step scatters from glass to glass by 0.6 to 1.2 V, depending on the layer, so only the mean of many is a prediction. A state's shares are as the DFT code divides it among the atoms, and another division would give other shares.", "zero_of_the_shifts": "The blank only adds HfO₂ to HfO₂, which should shift nothing, yet its vacuum step lies 0.26 ± 0.05 V from that of the stack with no layer, for an unknown cause. So the zero of these shifts is unsure by about that much, and those from the blank were mostly more negative than the measured ones.", "threshold_shift_of_all_cells_V": {"mean": -0.731, "standard_error": 0.082, "cells": 128, "mean_from_the_stack_with_no_layer": -0.466}, "r2SCAN": {"vacuum_step_hafnia_less_silica_eV": -0.608, "slab_gap_eV": 3.443, "highest_filled_state_shares": {"Si": 0.04, "O": 0.95, "Hf": 0.0, "Ta": 0.0, "Ba": 0.01}, "lowest_empty_state_shares": {"Si": 0.0, "O": 0.37, "Hf": 0.08, "Ta": 0.54, "Ba": 0.01}, "threshold_shift_V": -1.414, "largest_force_left_eV_per_angstrom": 0.105, "dopants": {"Ba": {"effective_coordination_number": 5.92, "oxygen_bond_angstrom": 2.754, "share_of_its_oxygens_on_Si": 0.5, "share_of_its_oxygens_on_Hf": 0.35}, "Ta": {"effective_coordination_number": 4.77, "oxygen_bond_angstrom": 1.932, "share_of_its_oxygens_on_Si": 0.26, "share_of_its_oxygens_on_Hf": 0.58}}, "Si_O_Si_bridges": 43, "oxygens_on_one_Si": 10, "O_O_bonds": 0}, "structure_from_the_learned_potentials": {"cell_angstrom": [10.5, 10.5, 29.0], "elements": "Si O O Si O O Si O O O O O O O O O O O Si Si O Si O O O O Si Si O O Si O O Si Si O Si O Si Si O O O O Si Si O O O O O O O Si Si O O O Si Si Si O O Si O O O Si O O O Si O Hf Hf O Hf O O O Hf O O Hf O O O O O O Hf Hf Hf O O O O Hf O Hf Hf O O Hf Hf O O Hf O Hf Hf O Hf O Hf O Hf O O O O O Hf O O Hf O O O Hf O O O O O O O O O O O Hf O Hf O Ta Ta Ba O O Ba O Ta O O O Ta O Ba Ba O O O O O O", "tags": "1101100101110010011011110110010001000101000001111001001000110110100010101112221221122122211212112222111212211222211211112211221211212112212211121111111111111111111111", "positions_angstrom": [[5.044, 9.427, 10.705], [3.224, 6.655, 9.609], [6.627, 9.704, 5.227], [0.262, 0.915, 11.067], [8.324, 10.361, 14.272], [6.718, 4.893, 7.421], [4.509, 2.993, 8.134], [5.867, 2.939, 9.039], [7.6, 8.615, 7.519], [8.955, 8.449, 9.714], [7.75, 6.77, 12.156], [6.504, 9.56, 9.986], [5.556, 5.339, 5.084], [1.045, 4.351, 5.745], [3.909, 9.647, 9.595], [8.348, 3.036, 8.084], [1.243, 9.675, 5.358], [7.488, 4.693, 10.049], [1.877, 6.387, 10.496], [0.204, 8.68, 6.135], [4.797, 7.993, 11.351], [8.389, 1.137, 13.244], [4.496, 0.042, 11.819], [0.856, 7.666, 10.197], [4.457, 6.346, 7.204], [9.529, 0.627, 12.1], [3.732, 7.532, 12.514], [7.862, 9.688, 6.304], [9.864, 2.401, 6.048], [2.698, 2.786, 10.454], [4.021, 10.445, 8.244], [7.293, 3.114, 5.636], [2.915, 6.08, 5.111], [1.371, 3.311, 9.764], [3.371, 5.82, 8.266], [4.822, 3.277, 6.555], [7.117, 3.914, 8.665], [0.214, 10.285, 9.903], [1.555, 5.878, 6.0], [6.952, 5.996, 10.941], [3.652, 4.265, 8.684], [3.831, 10.454, 5.123], [1.917, 5.953, 7.582], [3.85, 1.557, 8.333], [6.113, 4.17, 6.082], [2.958, 10.423, 12.524], [2.803, 8.166, 16.914], [4.764, 7.241, 13.709], [6.941, 1.472, 12.698], [1.891, 1.73, 5.976], [5.171, 9.845, 7.262], [1.177, 4.961, 10.167], [8.015, 0.734, 6.793], [0.844, 2.901, 6.481], [8.495, 3.572, 14.967], [9.223, 9.119, 5.626], [2.683, 10.059, 7.408], [0.941, 3.118, 8.094], [0.01, 8.799, 9.329], [7.426, 8.426, 9.155], [2.395, 0.167, 5.922], [2.55, 6.506, 12.003], [0.677, 8.945, 14.903], [8.362, 2.306, 6.614], [1.648, 0.478, 11.811], [4.749, 7.971, 5.205], [0.517, 7.113, 5.743], [4.431, 6.442, 5.589], [6.758, 7.038, 9.664], [0.293, 8.938, 7.742], [0.162, 2.409, 10.486], [5.069, 9.499, 5.663], [1.697, 0.797, 16.329], [6.527, 2.127, 19.7], [6.264, 8.88, 19.512], [3.767, 9.012, 22.097], [4.884, 7.263, 22.385], [6.249, 0.26, 23.858], [2.328, 7.092, 19.851], [3.765, 5.517, 22.097], [4.882, 0.262, 22.383], [4.875, 5.268, 18.226], [7.592, 3.971, 19.955], [7.548, 9.006, 23.486], [3.767, 2.014, 22.095], [5.02, 7.217, 20.198], [9.017, 5.509, 22.097], [6.293, 2.006, 21.899], [8.692, 0.256, 23.908], [7.563, 9.332, 18.013], [5.5, 3.564, 16.272], [2.299, 9.01, 23.49], [8.957, 3.87, 18.401], [3.443, 3.764, 23.909], [9.562, 4.012, 16.105], [2.216, 3.735, 20.142], [8.692, 3.755, 23.907], [4.881, 3.765, 22.383], [8.696, 7.258, 23.914], [7.544, 2.006, 23.484], [3.659, 3.607, 18.788], [9.52, 7.739, 16.779], [7.51, 5.331, 17.748], [2.296, 2.013, 23.485], [1.041, 5.505, 19.778], [1.0, 3.763, 23.859], [9.018, 9.006, 22.097], [1.137, 8.812, 19.867], [2.706, 1.484, 18.812], [10.136, 7.258, 22.389], [10.132, 3.758, 22.384], [1.047, 9.001, 21.906], [7.547, 5.507, 23.486], [0.216, 0.234, 20.203], [3.753, 7.062, 18.396], [3.448, 7.265, 23.916], [1.078, 4.391, 16.613], [7.526, 7.221, 19.474], [1.166, 6.155, 15.696], [3.148, 9.328, 19.266], [6.295, 9.004, 21.902], [6.255, 7.258, 23.859], [0.963, 2.099, 19.764], [5.502, 7.948, 17.794], [6.25, 3.761, 23.857], [2.296, 5.513, 23.489], [5.477, 5.133, 15.06], [1.043, 2.006, 21.901], [5.062, 3.706, 20.299], [7.65, 7.396, 17.292], [6.294, 5.508, 21.901], [10.388, 7.276, 20.263], [1.044, 5.507, 21.903], [8.171, 1.958, 18.57], [5.71, 0.279, 20.063], [3.442, 0.264, 23.908], [9.016, 2.005, 22.093], [3.194, 3.332, 16.769], [1.005, 7.257, 23.864], [1.001, 0.262, 23.859], [5.402, 2.578, 18.075], [6.4, 5.545, 19.662], [7.925, 4.824, 14.099], [10.132, 0.257, 22.384], [9.121, 2.394, 14.034], [2.8, 1.986, 15.339], [2.815, 10.341, 17.685], [5.741, 9.999, 14.715], [0.847, 9.343, 17.895], [5.794, 5.396, 11.947], [4.888, 2.905, 11.938], [7.161, 7.417, 15.124], [6.496, 6.146, 13.88], [2.837, 8.858, 12.882], [3.145, 0.793, 13.843], [10.387, 5.352, 18.143], [0.875, 7.913, 16.336], [0.332, 2.743, 17.946], [9.591, 8.445, 12.985], [9.396, 0.43, 16.783], [4.261, 0.244, 16.674], [7.293, 2.889, 15.843], [1.544, 3.22, 14.862], [10.184, 3.753, 20.232], [2.397, 5.289, 18.113], [4.678, 2.451, 14.886]]}, "structure_after_r2SCAN": {"cell_angstrom": [10.5, 10.5, 29.0], "elements": "Si O O Si O O Si O O O O O O O O O O O Si Si O Si O O O O Si Si O O Si O O Si Si O Si O Si Si O O O O Si Si O O O O O O O Si Si O O O Si Si Si O O Si O O O Si O O O Si O Hf Hf O Hf O O O Hf O O Hf O O O O O O Hf Hf Hf O O O O Hf O Hf Hf O O Hf Hf O O Hf O Hf Hf O Hf O Hf O Hf O O O O O Hf O O Hf O O O Hf O O O O O O O O O O O Hf O Hf O Ta Ta Ba O O Ba O Ta O O O Ta O Ba Ba O O O O O O", "tags": "1101100101110010011011110110010001000101000001111001001000110110100010101112221221122122211212112222111212211222211211112211221211212112212211121111111111111111111111", "positions_angstrom": [[5.054, 9.391, 10.675], [3.212, 6.659, 9.601], [6.627, 9.704, 5.227], [0.261, 0.903, 11.009], [8.402, 10.389, 14.23], [6.718, 4.893, 7.421], [4.509, 2.993, 8.134], [5.867, 2.94, 9.033], [7.6, 8.615, 7.519], [8.957, 8.419, 9.704], [7.727, 6.803, 12.074], [6.519, 9.536, 9.973], [5.556, 5.339, 5.084], [1.045, 4.351, 5.745], [3.918, 9.608, 9.566], [8.348, 3.036, 8.084], [1.243, 9.675, 5.358], [7.51, 4.691, 10.035], [1.865, 6.37, 10.484], [0.204, 8.68, 6.135], [4.815, 7.953, 11.311], [8.414, 1.116, 13.15], [4.505, 0.012, 11.767], [0.852, 7.658, 10.195], [4.457, 6.346, 7.204], [9.528, 0.572, 12.017], [3.724, 7.495, 12.457], [7.862, 9.688, 6.304], [9.864, 2.401, 6.048], [2.683, 2.796, 10.437], [4.021, 10.445, 8.244], [7.293, 3.114, 5.636], [2.915, 6.08, 5.111], [1.352, 3.309, 9.756], [3.371, 5.82, 8.266], [4.822, 3.277, 6.555], [7.117, 3.914, 8.665], [0.204, 10.285, 9.84], [1.555, 5.878, 6.0], [6.94, 5.997, 10.888], [3.652, 4.265, 8.684], [3.831, 10.454, 5.123], [1.917, 5.953, 7.582], [3.85, 1.557, 8.333], [6.113, 4.17, 6.082], [2.949, 10.381, 12.427], [2.884, 8.141, 16.719], [4.73, 7.23, 13.673], [6.938, 1.35, 12.612], [1.891, 1.73, 5.976], [5.171, 9.845, 7.262], [1.151, 4.959, 10.138], [8.015, 0.734, 6.793], [0.844, 2.901, 6.481], [8.527, 3.587, 14.803], [9.223, 9.119, 5.626], [2.683, 10.059, 7.408], [0.941, 3.118, 8.094], [0.006, 8.785, 9.324], [7.431, 8.408, 9.142], [2.395, 0.167, 5.922], [2.561, 6.432, 11.978], [0.827, 8.936, 14.722], [8.362, 2.306, 6.614], [1.662, 0.479, 11.719], [4.749, 7.971, 5.205], [0.517, 7.113, 5.743], [4.431, 6.442, 5.589], [6.743, 7.014, 9.595], [0.293, 8.938, 7.742], [0.144, 2.406, 10.46], [5.069, 9.499, 5.663], [1.697, 0.818, 16.221], [6.62, 2.139, 19.52], [6.335, 8.894, 19.345], [3.869, 9.019, 21.901], [4.987, 7.27, 22.19], [6.352, 0.268, 23.662], [2.422, 7.093, 19.622], [3.868, 5.524, 21.901], [4.984, 0.269, 22.187], [4.964, 5.253, 18.031], [7.678, 3.983, 19.77], [7.65, 9.013, 23.29], [3.869, 2.021, 21.899], [5.099, 7.217, 19.993], [9.12, 5.516, 21.901], [6.396, 2.013, 21.703], [8.794, 0.263, 23.712], [7.644, 9.356, 17.861], [5.529, 3.513, 16.099], [2.402, 9.018, 23.294], [9.033, 3.895, 18.218], [3.545, 3.771, 23.713], [9.613, 3.998, 15.929], [2.305, 3.738, 19.965], [8.794, 3.762, 23.711], [4.984, 3.772, 22.187], [8.799, 7.265, 23.718], [7.647, 2.013, 23.288], [3.74, 3.604, 18.622], [9.587, 7.779, 16.54], [7.603, 5.374, 17.582], [2.399, 2.02, 23.289], [1.132, 5.511, 19.578], [1.103, 3.77, 23.663], [9.121, 9.013, 21.901], [1.239, 8.805, 19.69], [2.774, 1.48, 18.648], [10.238, 7.265, 22.193], [10.234, 3.765, 22.188], [1.15, 9.008, 21.71], [7.65, 5.514, 23.29], [0.308, 0.24, 19.992], [3.853, 7.049, 18.182], [3.551, 7.272, 23.72], [1.151, 4.377, 16.423], [7.606, 7.248, 19.303], [1.219, 6.13, 15.484], [3.243, 9.337, 19.078], [6.398, 9.011, 21.706], [6.357, 7.265, 23.664], [1.038, 2.114, 19.579], [5.595, 7.958, 17.595], [6.353, 3.768, 23.662], [2.399, 5.52, 23.293], [5.518, 5.139, 14.98], [1.146, 2.013, 21.705], [5.158, 3.716, 20.103], [7.727, 7.43, 17.125], [6.397, 5.515, 21.705], [10.492, 7.277, 20.063], [1.147, 5.514, 21.708], [8.264, 1.978, 18.393], [5.795, 0.294, 19.889], [3.545, 0.271, 23.712], [9.119, 2.012, 21.898], [3.273, 3.303, 16.599], [1.108, 7.264, 23.668], [1.104, 0.27, 23.663], [5.479, 2.547, 17.902], [6.492, 5.556, 19.474], [7.944, 4.859, 13.974], [10.235, 0.264, 22.188], [9.122, 2.446, 13.809], [2.839, 1.951, 15.203], [2.853, 10.351, 17.517], [5.809, 10.031, 14.57], [0.945, 9.308, 17.712], [5.777, 5.395, 11.878], [4.892, 2.872, 11.905], [7.192, 7.467, 14.966], [6.492, 6.163, 13.785], [2.792, 8.81, 12.711], [3.148, 0.7, 13.767], [10.469, 5.375, 17.941], [0.968, 7.886, 16.143], [0.421, 2.774, 17.761], [9.582, 8.403, 12.973], [9.458, 0.422, 16.68], [4.241, 0.316, 16.438], [7.333, 2.877, 15.664], [1.593, 3.184, 14.694], [10.271, 3.772, 20.036], [2.478, 5.262, 17.913], [4.71, 2.446, 14.667]]}, "run_times": ["melt and quench of 2 cells with the learned potential PET-MAD, 64 runs (166 atoms): 1,967 to 9,373 s each on 4 vCPUs (AMD EPYC, Intel Xeon).", "r²SCAN relaxation, 128 runs (166 atoms): 128 to 1,095 s each on 16 vCPUs (AMD EPYC, Intel Xeon).", "HSE06 single point, 4 runs (166 atoms): 546 to 1,048 s each on 16 vCPUs (AMD EPYC, Intel Xeon)."]}